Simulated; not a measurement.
{"formula": "Li5Ni3Co2O10", "space_group": "P-1", "property": "orbital make-up of the electronic states", "method": {"name": "r²SCAN+U (U = 2.4 eV on Ni and 2.3 eV on Co), with Löwdin's projections of the states", "program": "our DFT code", "known_error": "In our tests on eleven compounds of Cr to Ni, VASP's U, which acts on other orbitals than our DFT code's, gave the d states 1 to 9 points more of the valence edge, in one made the lowest empty state another band's, and moved the d states' centre up by up to 0.4 eV and the anion's p down by up to 0.6 in the five where those were compared, while another choice of orbitals often changes a share by 10 to 60% of itself."}, "notes": ["Our DFT code projects the states on free atoms' orbitals, made orthogonal by Löwdin's method, and our own script averages over energy, so counts and shares are approximate.", "A shell's centre is the mean energy of the middle 80% of its filled states, over all its element's atoms, and its marks are the means around their 10% and 90% points. Its count includes its share of the bonds, so a formally empty shell has one too.", "What a shell has below the lowest energy that is counted, as in the 2s bands of N, O and F, is left out, so its count can be short.", "Energies are from the valence-band top, and states are counted down to −12 eV. A shell may have gaps between its marks, so its centre is a mean and needn't be a level. Weight in a distant band can pull a mark far out, and the centre too.", "The U lowers the filled states of the shell that it acts on and raises the empty ones, so these figures depend on its size.", "The shares of the highest filled and the lowest empty state are means over any states that are degenerate with them. Those within 0.3 eV can differ, since a flatter band nearby can outweigh that state.", "The rest of the states lies in shells that aren't named, such as most elements' outer s, or in no orbital, as between the atoms. Most metals' empty p shells aren't projected on, so their neighbours' counts and shares take in part of that weight.", "The remaining notes are on the crystal's structure and ground state.", "In our tests on oxides, the gap in r²SCAN with a U missed measured ones by 0.5 eV on average, and was about as often too wide as too narrow.", "r²SCAN+U can choose the wrong magnetic order, or give one to a crystal that really has none."], "caution": "The crystal's structure or ground state is in some doubt; see the notes after the results.", "values": {"filled_shells": {"Ni 3d": {"electrons_per_atom": 8.2, "centre_eV": -3.1, "lower_mark_eV": -5.7, "upper_mark_eV": -1.0}, "Co 3d": {"electrons_per_atom": 6.9, "centre_eV": -3.8, "lower_mark_eV": -6.2, "upper_mark_eV": -1.2}, "O 2p": {"electrons_per_atom": 5.1, "centre_eV": -3.21, "lower_mark_eV": -5.9, "upper_mark_eV": -0.9}}, "shares_within_0.3_eV_of_the_valence_band_top_percent": {"O 2p": 67, "Ni 3d": 26, "Co 3d": 4, "the rest": 3}, "shares_within_0.3_eV_of_the_conduction_band_bottom_percent": {"O 2p": 62, "Ni 3d": 31, "Co 3d": 4, "the rest": 3}, "shares_of_the_highest_filled_state_percent": {"O 2p": 67, "Ni 3d": 25, "Co 3d": 5, "the rest": 2}, "shares_of_the_lowest_empty_state_percent": {"O 2p": 61, "Ni 3d": 33, "Co 3d": 2, "the rest": 4}}, "structure": {"cell": {"a": 4.974, "b": 4.981, "c": 7.533, "alpha": 109.06, "beta": 101.3, "gamma": 100.72}, "sites": [["Li", "1a", 0, 0, 0], ["Li", "2i", 0.1135, 0.2137, 0.7151], ["Li", "2i", 0.2892, 0.5958, 0.0948], ["Ni", "1f", 0.5, 0, 0.5], ["Ni", "2i", 0.1939, 0.3941, 0.3966], ["Co", "2i", 0.3999, 0.8077, 0.8062], ["O", "2i", 0.0752, 0.6167, 0.8426], ["O", "2i", 0.1763, 0.8098, 0.566], ["O", "2i", 0.284, 0.0098, 0.2621], ["O", "2i", 0.3696, 0.1727, 0.9551], ["O", "2i", 0.4489, 0.4317, 0.6578]], "relaxed_in": "r²SCAN+U (U = 2.4 eV on Ni and 2.3 eV on Co)", "starting_structure": "a calculated one from the Materials Project"}, "ground_state": {"method": "r²SCAN+U", "program": "our DFT code", "energy_above_hull_meV_per_atom": 43, "magnetic_order": "antiferromagnetic"}, "notes_on_the_results": {"notes": ["The remaining notes are on the crystal's structure and ground state.", "The crystal's relaxation began in space group P1 with 20 atoms in the primitive cell, and ended within 0.03 Å of the higher symmetry of space group P-1.", "Another structure of this formula, one from the Materials Project in space group P2/m, lies 32 meV per atom below the crystal.", "The electrons with a U may settle in several states, and this is the lowest that a search found in this cell."]}, "run_times": {"this_property": ["Our DFT code, r²SCAN+U single point with density of states (40 atoms, 120 k-points, 672-point k-mesh for the density of states, spin-polarised): 7.4 min on 16 vCPUs (Intel Xeon)."]}}